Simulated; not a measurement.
{"formula": "Ca4LaTe5", "space_group": "I4/mmm", "property": "Bader charges", "method": {"name": "r²SCAN+rVV10, with Bader's analysis of the density", "program": "our DFT code", "known_error": "In our tests on over 100 crystals, our DFT code's and VASP's mean charges of an element differed by 0.01 e in the median, and by about 0.3 e at most, in perchlorates, where our DFT code's match a calculation with all the electrons."}, "notes": ["A Bader charge is not an oxidation state: in a salt it's usually smaller, and in an alloy it also counts how the atoms share the space.", "Our own script averages the atoms' charges, and gives any maximum of the density on a bond between two like atoms of a non-metal or metalloid to those atoms.", "Electrons between the atoms, as in an electride, count as an atom's unless the density has a maximum there.", "The values leave out spin–orbit coupling."], "values": {"mean_charges_e": {"Ca": 1.47, "La": 1.54, "Te": -1.48}, "mean_basin_volumes_Å3": {"Ca": 14.9, "La": 24.2, "Te": 47.9}}, "structure": {"cell": {"a": 4.503, "c": 31.903}, "sites": [["Ca", "4e", 0, 0, 0.2009], ["Ca", "4e", 0, 0, 0.3993], ["La", "2a", 0, 0, 0], ["Te", "2b", 0, 0, 0.5], ["Te", "4e", 0, 0, 0.1017], ["Te", "4e", 0, 0, 0.3001]], "relaxed_in": "r²SCAN+rVV10", "starting_structure": "a calculated one from the Alexandria database"}, "ground_state": {"method": "r²SCAN+rVV10", "program": "our DFT code", "energy_above_hull_meV_per_atom": 18, "magnetic_order": "none"}, "run_times": {"this_property": ["Our DFT code, r²SCAN+rVV10 single point with Bader charges (10 atoms, 256 k-points): 36 s on 4 vCPUs (AMD EPYC)."]}}